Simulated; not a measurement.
{"material": "amorphous Sc₀.₉Sn₀.₁O₁.₅₅ on monolayer WS₂", "family": "amorphous insulators on monolayer channels", "design": {"channel": "WS2", "host": "Sc", "guest": "Sn", "share": 0.1, "nitrogen": 0}, "what": "one cell of amorphous Sc₀.₉Sn₀.₁O₁.₅₅", "formula": "Sc38Sn4O65", "method": "Quenched from the melt with the learned potential PET-MAD, which also gave the vibrations, and relaxed with its cell in r²SCAN (our DFT code). The gap with vibrations is from one snapshot, so its difference from the gap at rest is noisy. A gap is at Γ. It passes over one filled level for every 20 anions, and up to as many empty ones that are spread over fewer than ten atoms. Our DFT code is version 0.2.0, and VASP is version 6.6.1, in our patched build r10. PET-MAD gives forces in two ways, as the gradient of its energy and by a quicker direct prediction, which needn't agree with it. This cell was quenched with the gradient, and the glasses in the method's own check against measurements with the direct forces. The optical permittivity is from r²SCAN in VASP.", "check_against_measurements": {"summary": "This method failed its check, against 20 barriers for holes by photoemission on MoS₂ and WS₂ of one or more layers. A change of insulator was 1.31 eV off (root mean square), where 0.5 was allowed and predicting no change gives 1.28. The values were 1.0 eV off, and the worst, one each of TiO₂ and ZnO, 2.5 eV. Three changes of channel on silica were 0.95 eV off, against 0.57. Six conduction edges by internal photoemission were from 0.4 eV too low to 1.4 eV too high. These figures are from before hydrogen was tethered to the anions in the melt. The channel's gap, which the barrier for electrons subtracts, is unchecked, as are the density, the permittivity and the bonds.", "properties": {}}, "caveats": ["By our own rule, a cell is partly crystallised if its cations' strongest Bragg peak is over half a perfect crystal's. Glassy ones have 0.15 to 0.4 of it, and some lie between.", "The hybrid's gaps of these glasses can miss those of real films by about 2 eV either way. Silica's is 9.9 eV against a measured 8.9 (Afanas'ev and Stesmans, 2000)."], "quench_ps": 15.0, "partly_crystallised": false, "density_g_cm3": 4.05, "optical_permittivity_zz": 4.242, "gap_ev": {"r2scan": 3.653, "hse06": 4.703, "dielectric_dependent_pbe0": 5.319, "dielectric_dependent_pbe0_with_vibrations": 5.291}, "cations": {"Sc": {"anions_around": 6.184, "median_bond_angstrom": 2.112}, "Sn": {"anions_around": 5.5, "median_bond_angstrom": 2.053}}, "largest_force_left_ev_angstrom": 0.036, "structure_from_learned_potential": {"lattice_angstrom": [[10.999, 0.0, 0.0], [0.0, 10.999, 0.0], [0.0, 0.0, 10.999]], "sites_fractional": [["Sc", 0.8158, 0.8722, 0.7377], ["Sc", 0.5509, 0.1385, 0.373], ["Sc", 0.6658, 0.6256, 0.1453], ["Sn", 0.3198, 0.9063, 0.8412], ["O", 0.5375, 0.743, 0.2422], ["Sc", 0.4131, 0.4259, 0.3782], ["Sn", 0.216, 0.2477, 0.8613], ["Sc", 0.3847, 0.6653, 0.1586], ["O", 0.0282, 0.2249, 0.7658], ["O", 0.2308, 0.0602, 0.9136], ["O", 0.0671, 0.9148, 0.1448], ["Sc", 0.2452, 0.1829, 0.3233], ["O", 0.2884, 0.508, 0.5201], ["Sc", 0.9051, 0.3603, 0.0719], ["O", 0.1665, 0.7497, 0.4868], ["O", 0.9658, 0.0601, 0.9926], ["O", 0.0257, 0.4364, 0.1881], ["O", 0.6558, 0.2637, 0.4558], ["O", 0.5182, 0.5345, 0.5394], ["Sc", 0.4297, 0.197, 0.0959], ["O", 0.1569, 0.1855, 0.4992], ["Sc", 0.2121, 0.4254, 0.161], ["O", 0.601, 0.4729, 0.8309], ["O", 0.382, 0.2431, 0.4452], ["O", 0.8867, 0.0427, 0.6823], ["Sc", 0.5903, 0.0433, 0.8292], ["Sc", 0.8822, 0.8893, 0.0286], ["Sc", 0.8869, 0.0636, 0.3121], ["O", 0.78, 0.7099, 0.2709], ["Sc", 0.8483, 0.7647, 0.45], ["Sc", 0.399, 0.8935, 0.3361], ["O", 0.9419, 0.8319, 0.8651], ["O", 0.9645, 0.6904, 0.0619], ["O", 0.0634, 0.1487, 0.2568], ["O", 0.4152, 0.9955, 0.7117], ["O", 0.1753, 0.4221, 0.815], ["Sc", 0.3156, 0.0785, 0.5709], ["O", 0.2889, 0.0966, 0.1592], ["O", 0.8968, 0.4568, 0.9101], ["Sc", 0.3818, 0.6436, 0.6147], ["Sc", 0.1348, 0.7549, 0.0944], ["O", 0.3127, 0.5507, 0.2803], ["O", 0.1522, 0.9791, 0.6451], ["O", 0.9197, 0.802, 0.6098], ["Sc", 0.0069, 0.4342, 0.7581], ["Sc", 0.1578, 0.5855, 0.406], ["O", 0.7872, 0.9822, 0.1668], ["Sc", 0.7033, 0.358, 0.2951], ["O", 0.3697, 0.3063, 0.9554], ["O", 0.5341, 0.7241, 0.6994], ["Sc", 0.7453, 0.1343, 0.5671], ["O", 0.4684, 0.0137, 0.4829], ["O", 0.0432, 0.6211, 0.774], ["O", 0.2413, 0.7854, 0.9519], ["O", 0.5603, 0.1323, 0.9841], ["Sc", 0.7368, 0.3599, 0.8296], ["Sc", 0.9293, 0.5966, 0.2324], ["O", 0.5734, 0.4981, 0.2961], ["O", 0.1223, 0.2667, 0.0258], ["O", 0.2579, 0.5615, 0.0386], ["O", 0.1695, 0.3715, 0.3579], ["Sn", 0.0348, 0.1148, 0.611], ["Sn", 0.1229, 0.0834, 0.0819], ["Sc", 0.0972, 0.7973, 0.6471], ["O", 0.7079, 0.1984, 0.7469], ["Sc", 0.6509, 0.572, 0.6702], ["Sc", 0.8921, 0.6539, 0.8948], ["O", 0.8104, 0.4458, 0.6871], ["O", 0.5886, 0.2317, 0.2063], ["O", 0.7205, 0.0449, 0.3938], ["O", 0.6645, 0.8238, 0.4515], ["O", 0.7827, 0.4823, 0.144], ["Sc", 0.5375, 0.8781, 0.5866], ["O", 0.8392, 0.2353, 0.2127], ["Sc", 0.2168, 0.3484, 0.5677], ["Sc", 0.6677, 0.8899, 0.277], ["O", 0.264, 0.7639, 0.7246], ["Sc", 0.2138, 0.6149, 0.8543], ["O", 0.37, 0.5588, 0.7867], ["Sc", 0.8744, 0.1231, 0.8521], ["O", 0.8574, 0.4141, 0.3722], ["O", 0.4945, 0.8849, 0.9048], ["O", 0.2878, 0.8076, 0.2152], ["O", 0.7951, 0.247, 0.9696], ["Sc", 0.5902, 0.7319, 0.8918], ["O", 0.2511, 0.9939, 0.39], ["O", 0.6672, 0.9732, 0.6669], ["Sc", 0.8808, 0.4955, 0.5238], ["O", 0.968, 0.6187, 0.4226], ["O", 0.5234, 0.9961, 0.248], ["O", 0.4329, 0.7612, 0.4729], ["O", 0.3522, 0.3196, 0.2171], ["Sc", 0.5866, 0.6534, 0.4127], ["O", 0.9541, 0.9067, 0.3775], ["O", 0.5134, 0.6117, 0.0252], ["Sc", 0.442, 0.4722, 0.9191], ["O", 0.7427, 0.616, 0.5178], ["O", 0.2861, 0.2255, 0.6936], ["Sc", 0.7077, 0.1381, 0.0937], ["O", 0.9148, 0.1727, 0.4777], ["O", 0.7463, 0.6978, 0.7833], ["O", 0.0985, 0.6808, 0.2565], ["Sc", 0.1261, 0.8627, 0.3374], ["O", 0.0453, 0.4184, 0.5753], ["O", 0.73, 0.7407, 0.0153], ["Sc", 0.999, 0.3044, 0.3451], ["O", 0.7542, 0.9861, 0.9007]]}, "structure_after_r2scan": {"lattice_angstrom": [[11.14, -0.033, 0.085], [-0.033, 10.848, 0.021], [0.085, 0.021, 10.937]], "sites_fractional": [["Sc", 0.8137, 0.8702, 0.7363], ["Sc", 0.5498, 0.1439, 0.3767], ["Sc", 0.6634, 0.6244, 0.1471], ["Sn", 0.3258, 0.9008, 0.8489], ["O", 0.5319, 0.7474, 0.2412], ["Sc", 0.4103, 0.4278, 0.3746], ["Sn", 0.2216, 0.2437, 0.8609], ["Sc", 0.3809, 0.6733, 0.1496], ["O", 0.0251, 0.2256, 0.7586], ["O", 0.2295, 0.053, 0.9142], ["O", 0.0633, 0.9174, 0.1491], ["Sc", 0.2447, 0.1857, 0.3247], ["O", 0.2903, 0.5054, 0.5184], ["Sc", 0.9046, 0.3592, 0.0713], ["O", 0.1638, 0.744, 0.4939], ["O", 0.9673, 0.0596, 0.9919], ["O", 0.0247, 0.4359, 0.1829], ["O", 0.6584, 0.2666, 0.4588], ["O", 0.5161, 0.5346, 0.54], ["Sc", 0.4313, 0.192, 0.0998], ["O", 0.1578, 0.1941, 0.5037], ["Sc", 0.2124, 0.4264, 0.1618], ["O", 0.6011, 0.4716, 0.833], ["O", 0.3846, 0.2425, 0.4394], ["O", 0.8849, 0.0413, 0.6779], ["Sc", 0.5962, 0.0465, 0.8305], ["Sc", 0.8816, 0.8871, 0.029], ["Sc", 0.8873, 0.0644, 0.309], ["O", 0.7751, 0.7119, 0.2701], ["Sc", 0.8448, 0.7704, 0.4487], ["Sc", 0.399, 0.8948, 0.3365], ["O", 0.9422, 0.8327, 0.8603], ["O", 0.9639, 0.6956, 0.0623], ["O", 0.0632, 0.1527, 0.2561], ["O", 0.4113, 0.9876, 0.7107], ["O", 0.179, 0.4137, 0.7894], ["Sc", 0.3129, 0.0745, 0.5713], ["O", 0.2851, 0.0957, 0.1591], ["O", 0.8973, 0.4558, 0.9083], ["Sc", 0.3811, 0.6422, 0.6147], ["Sc", 0.1318, 0.7604, 0.0985], ["O", 0.3149, 0.5542, 0.275], ["O", 0.1459, 0.9762, 0.6404], ["O", 0.9183, 0.795, 0.6104], ["Sc", 0.0039, 0.4331, 0.7543], ["Sc", 0.1536, 0.5793, 0.4093], ["O", 0.7869, 0.9815, 0.1661], ["Sc", 0.7056, 0.3614, 0.2962], ["O", 0.3719, 0.298, 0.9525], ["O", 0.534, 0.7224, 0.7018], ["Sc", 0.7466, 0.1342, 0.566], ["O", 0.4671, 0.0139, 0.4826], ["O", 0.0463, 0.6199, 0.7809], ["O", 0.2615, 0.7736, 0.9684], ["O", 0.5645, 0.1364, 0.9855], ["Sc", 0.7369, 0.3596, 0.8312], ["Sc", 0.9269, 0.5959, 0.2335], ["O", 0.5756, 0.5, 0.2955], ["O", 0.1235, 0.2672, 0.0193], ["O", 0.2705, 0.5447, 0.0281], ["O", 0.1683, 0.3762, 0.3515], ["Sn", 0.0324, 0.1124, 0.6053], ["Sn", 0.1219, 0.0847, 0.082], ["Sc", 0.0909, 0.7927, 0.6572], ["O", 0.7095, 0.1969, 0.7478], ["Sc", 0.6473, 0.5701, 0.6704], ["Sc", 0.8905, 0.6524, 0.8965], ["O", 0.8131, 0.4444, 0.6866], ["O", 0.5891, 0.2383, 0.2081], ["O", 0.721, 0.0466, 0.3917], ["O", 0.661, 0.826, 0.4509], ["O", 0.783, 0.4828, 0.1423], ["Sc", 0.5354, 0.8794, 0.5886], ["O", 0.8378, 0.2358, 0.2122], ["Sc", 0.2151, 0.3541, 0.5877], ["Sc", 0.6635, 0.8931, 0.276], ["O", 0.2597, 0.7621, 0.7342], ["Sc", 0.2177, 0.6089, 0.855], ["O", 0.3716, 0.5531, 0.7857], ["Sc", 0.8773, 0.1222, 0.8508], ["O", 0.8602, 0.4213, 0.3679], ["O", 0.4986, 0.8864, 0.9082], ["O", 0.2824, 0.8116, 0.222], ["O", 0.7963, 0.2451, 0.9692], ["Sc", 0.594, 0.731, 0.8933], ["O", 0.2505, 0.9955, 0.3947], ["O", 0.6669, 0.9727, 0.6659], ["Sc", 0.8792, 0.502, 0.5222], ["O", 0.9633, 0.6281, 0.4181], ["O", 0.5217, 0.004, 0.2454], ["O", 0.4313, 0.7623, 0.4755], ["O", 0.3515, 0.3196, 0.2148], ["Sc", 0.5851, 0.6544, 0.4129], ["O", 0.9569, 0.9106, 0.3814], ["O", 0.5156, 0.613, 0.0255], ["Sc", 0.4407, 0.4697, 0.9226], ["O", 0.7385, 0.6163, 0.5166], ["O", 0.2924, 0.2188, 0.6951], ["Sc", 0.7067, 0.1401, 0.0974], ["O", 0.9154, 0.1761, 0.4746], ["O", 0.7463, 0.6947, 0.7832], ["O", 0.1013, 0.6726, 0.2538], ["Sc", 0.1284, 0.8604, 0.3473], ["O", 0.0472, 0.4347, 0.5682], ["O", 0.7332, 0.7397, 0.0145], ["Sc", 0.0004, 0.3087, 0.3439], ["O", 0.7553, 0.9839, 0.8991]]}, "run_times": ["r²SCAN and HSE06 on the channel in our DFT code, 2 runs (3 to 12 atoms): 22 to 28 s each on 16 vCPUs (AMD EPYC, Intel Xeon).", "melt and quench of the film with PET-MAD, 16 runs (132 atoms): 838 to 2,862 s each on 4 vCPUs (AMD EPYC, Intel Xeon).", "relaxation of the sheet on the film with PET-MAD and D3, 16 runs (168 atoms): 431 to 943 s each on 4 vCPUs (AMD EPYC).", "r²SCAN+rVV10 relaxation of the stack in our DFT code, 16 runs (168 atoms): 78 to 245 s each on 16 vCPUs (AMD EPYC, Intel Xeon).", "melt, quench and vibrations of the glass with PET-MAD, on its energy's gradient, 6 runs (107 atoms): 2,018 to 3,438 s each on 4 vCPUs (AMD EPYC, Intel Xeon).", "r²SCAN relaxation of the glass in our DFT code, 6 runs (107 atoms): 91 to 719 s each on 16 vCPUs (AMD EPYC).", "levels of the glass in our DFT code, once with HSE06 and twice with dielectric-dependent PBE0, 6 runs (107 atoms): 238 to 721 s each on 16 vCPUs (AMD EPYC, Intel Xeon)."]}